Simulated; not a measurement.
{"formula": "CsK4CuSb2", "space_group": "R-3m", "property": "Bader charges", "method": {"name": "r²SCAN+rVV10, with Bader's analysis of the density", "program": "our DFT code", "known_error": "In our tests on over 100 crystals, our DFT code's and VASP's mean charges of an element differed by 0.01 e in the median, and by about 0.3 e at most, in perchlorates, where our DFT code's match a calculation with all the electrons."}, "notes": ["A Bader charge is not an oxidation state: in a salt it's usually smaller, and in an alloy it also counts how the atoms share the space.", "Our own script averages the atoms' charges, and gives any maximum of the density on a bond between two like atoms of a non-metal or metalloid to those atoms.", "The values leave out spin–orbit coupling.", "The remaining notes are on the crystal's structure and ground state.", "The gap in r²SCAN+rVV10 is typically 20 to 30% too narrow, by our tests.", "With spin–orbit coupling a gap in r²SCAN+rVV10 is usually too narrow, so it needn't be nearer the real one than the gap without."], "structure": {"cell": {"a": 5.956, "c": 28.377}, "sites": [["Cs", "3a", 0, 0, 0], ["K", "6c", 0, 0, 0.1374], ["K", "6c", 0, 0, 0.2821], ["Cu", "3b", 0, 0, 0.5], ["Sb", "6c", 0, 0, 0.4131]], "relaxed_in": "r²SCAN+rVV10", "starting_structure": "a calculated one from the Open Quantum Materials Database"}, "values": {"mean_charges_e": {"Cs": 0.63, "K": 0.73, "Cu": -0.41, "Sb": -1.58}, "mean_basin_volumes_Å3": {"Cs": 39.6, "K": 24.7, "Cu": 29.3, "Sb": 61.5}}, "ground_state": {"method": "r²SCAN+rVV10", "program": "our DFT code", "energy_above_hull_meV_per_atom": 10, "magnetic_order": "none"}, "run_times": {"this_property": ["Our DFT code, r²SCAN+rVV10 single point with Bader charges (8 atoms, 196 k-points): 42 s on 4 vCPUs (Intel Xeon)."]}}